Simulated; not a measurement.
{"formula": "Rb2Li2ZrTe4", "space_group": "C222", "property": "relaxed structure and formation energy", "method": {"name": "r²SCAN+rVV10", "program": "dft"}, "notes": ["A learned potential took the relaxation's first steps, and DFT finished it. No distortion of lower symmetry was looked for, except any that an order of spins or orbitals brings, so the crystal may be unstable against one.", "The values with spin–orbit coupling rest on a further run, with no atom moved. All the others leave it out.", "The hull is built from a list of measured and predicted phases of these elements, in the same method. Most of those were relaxed by a learned potential and then loosely by DFT, which in a few left the potential's cell as it was.", "In our tests the cohesive energies of 22 transition metals missed by 0.4 eV per atom on average, and a compound carries its elements' errors in proportion.", "A label such as Li1 counts that element's sites, in the structure's order.", "The formation energy is relative to bcc Rb, bcc Li, ω-Zr (lower in r²SCAN+rVV10 than its usual form) and trigonal Te.", "Our list of phases has no other structure of this formula, so none was compared.", "The gap in r²SCAN+rVV10 is typically 20 to 30% too narrow, by our tests."], "values": {"formation_energy_eV_per_atom": -1.196, "energy_above_hull_meV_per_atom": 9, "cohesive_energy_eV_per_atom": 3.52, "band_gap_eV": 1.84, "gap_is_direct": true, "least_direct_gap_eV": 1.84, "density_g_per_cm3": 4.13, "volume_Å3_per_atom": 35.15, "magnetic_order": "none", "formation_energy_with_spin_orbit_eV_per_atom": -1.191, "band_gap_with_spin_orbit_eV": 1.81, "least_direct_gap_with_spin_orbit_eV": 1.81, "dimensions_of_bonding": 3, "is_polar": false, "nearest_neighbours_Å": {"Zr–Te": 2.73, "Li–Te": 2.8, "Rb–Te": 3.86}, "neighbours": {"Rb": "8 Te at 3.86 to 3.95 Å [RbTe₈ cube]", "Li1": "4 Te at 2.80 Å and 2 Zr at 3.30 Å [LiTe₄ tetrahedron, angles 105 to 113°]", "Li2": "4 Te at 2.80 Å and 2 Zr at 3.29 Å [LiTe₄ tetrahedron, angles 105 to 113°]", "Zr": "4 Te at 2.73 Å and 4 Li (2 at 3.29 and 2 at 3.30 Å) [ZrTe₄ tetrahedron]", "Te": "1 Zr at 2.73 Å, 2 Li at 2.80 Å and 4 Rb at 3.86 to 3.95 Å"}, "lowest_mixture_of_other_formulas": [{"formula": "RbLiZrTe3", "space_group": "Pnma", "share_of_atoms": 0.667, "formation_energy_eV_per_atom": -1.181, "structure_is_from": "OQMD"}, {"formula": "RbLiTe", "space_group": "P4/nmm", "share_of_atoms": 0.333, "formation_energy_eV_per_atom": -1.252, "structure_is_by_analogy": true}], "energy_above_that_mixture_meV_per_atom": 9}, "structure": {"cell": {"a": 6.597, "b": 14.569, "c": 6.584}, "sites": [["Rb", "4k", 0.25, 0.25, 0.2567], ["Li", "2a", 0, 0, 0], ["Li", "2c", 0.5, 0, 0.5], ["Zr", "2b", 0, 0.5, 0], ["Te", "8l", 0.242, 0.3937, 0.7584]], "relaxed_in": "r²SCAN+rVV10", "before_relaxation": {"source": "a calculated one, made by putting other elements into a structure from the Materials Project or the Crystallography Open Database and relaxing it with the learned potential PET-OMat", "space_group": "C222", "cell": {"a": 6.691, "b": 14.901, "c": 6.685}, "sites": [["Rb", "4k", 0.25, 0.25, 0.252], ["Li", "2a", 0, 0, 0], ["Li", "2c", 0.5, 0, 0.5], ["Zr", "2b", 0, 0.5, 0], ["Te", "8l", 0.2387, 0.395, 0.7609]]}}, "notes_on_the_results": {"notes": ["Through its 4 Te, each Li shares edges with 2 Zr, and corners with 4 Li (Li–Te–Li 113°). Through its 4 Te, Zr shares edges with 4 Li. That count leaves out Rb.", "No moments survive from a start with parallel spins.", "The band gap is direct, at the zone-boundary point k = (0, 0, 0.5). Here k is in the reciprocal axes of the conventional cell."], "on_the_method": {"known_error": "On compounds with a large volume per atom in our tests, it missed measured formation enthalpies by 0.06 eV per atom and volumes by 1.7% on average. Its competing phases and elements may have used any of our builds. Put on one zero, their energies agreed within 0.13 meV per atom in nine of ten, but about one magnetic run in fifty ended in another state."}}, "run_times": {"relaxation_and_ground_state": ["The learned potential PET-MAD, first guess at the structure, which DFT may not use (9 atoms): 10 s on 4 vCPUs (AMD EPYC).", "r²SCAN+rVV10 single point, 2 runs (9 atoms): 10 s (3×3×3 k-mesh) and 13 s (36 k-points, spin-polarised) on 4 vCPUs (Intel Xeon).", "r²SCAN+rVV10 relaxation (9 atoms, 36 k-points, 6 steps): 33 s on 4 vCPUs (Intel Xeon).", "r²SCAN+rVV10 relaxation (9 atoms, 128 k-points, 2 steps): 5 s on 16 vCPUs (AMD EPYC).", "r²SCAN+rVV10 single point with band energies (9 atoms, 36 k-points, bands at 63 k-points): 9 s on 16 vCPUs (Intel Xeon).", "r²SCAN+rVV10 single point with band energies, 2 runs (9 atoms, 36 k-points, bands at 13 k-points): 15 to 20 s each on 4 vCPUs (Intel Xeon).", "r²SCAN+rVV10+SOC single point with band energies (9 atoms, 3×3×3 k-mesh, bands at 10 k-points): 13 s on 16 vCPUs (Intel Xeon).", "Together these used 14 vCPU-minutes."]}}